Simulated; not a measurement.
{"formula": "C", "crystal": "diamond", "space_group": "Fd-3m", "property": "how much a point defect lowers the lattice thermal conductivity", "of": {"defect": "Cd on C's site", "site": "8a (0.125, 0.125, 0.125)", "charge": -2, "unpaired_electrons": 0, "guest's_distance_from_that_site_in_r²SCAN_Å": 0.0, "masses_amu": {"Cd": 112.4, "C": 12.0}, "1e20_per_cm3_as_percent_of_the_atoms": 0.056}, "series": ["Defects on C's site in diamond, at a charge of −2, as scatterers of heat", "Cd on C's site in diamond, at each charge, as a scatterer of heat", "Cd on C's site in different crystals, at a charge of −2, as a scatterer of heat"], "method": {"programs": "VASP 6.6.1 for the forces, phono3py 4.13 for three-phonon scattering and the Boltzmann equation, FourPhonon 1.3 for four-phonon scattering, and our own scripts for the sum over the three lowest branches, isotope scattering (by Tamura's formula), relaxations, force constants and T-matrix", "steps": ["The defect's spin and starting structure were taken from a separate search of ours in VASP, among several structures. By that search's energies in r²SCAN, set against HSE06's band edges, this is its stable charge for Fermi levels from 3.69 to 5.3 eV above the valence-band top, in a gap of 5.3 eV.", "It was relaxed in r²SCAN in supercells of 64 and 216 sites, and from r²SCAN's structure in HSE06 and in PBEsol in 64, each at that method's own lattice constants, in a uniform background charge. Since one k-point can distort a defect in the small supercell, r²SCAN relaxed it there with 4 symmetric ones, and the force that one alone then leaves was taken out of the other two methods' relaxations. Its distances and stretching constants are given for the large supercell in r²SCAN, and for the small one in the other two.", "In each of those, force constants were calculated for the guest and its first neighbours, and for any far-moved or spin-bearing atoms and their neighbours, by moves of ±0.02 Å, with symmetry used for equivalent atoms. HSE06 and PBEsol take the change from the small supercell to the large one from r²SCAN. Further out, to about 7 Å, the change in the force constants comes from the defect's strain and the pure crystal's third-order constants.", "Each phonon's rate of scattering is the T-matrix's, which holds to all orders for one defect in an endless crystal (after Mingo and others, 2010). It's averaged over the defect's orientations, multiplied by the concentration, and added to the phonon's other rates. A rate that is given for a frequency is a weighted mean over the phonons within about 12% of it, each scaled to it as the fourth power (or within about 20% and as the square, for the pure crystal's). So near a sharp resonance it can be far from the rate at that very frequency. Mass and bonds interfere, so their separate parts don't add up to the whole. A resonance here is a frequency at which one scattering channel's phase shift rises through an odd multiple of π/2, where that channel scatters as strongly as it can. It may be sharp or very broad, and is counted only if the shift goes on by at least 0.1π before it falls back. The shifts are found with the crystal's spectrum smoothed over about 0.2% of its highest frequency, so a resonance that needs a sharper feature of that spectrum, such as a flat band's edge, isn't counted. In 200 tests on coarser grids of frequencies and wavevectors, 96% gave the same result within 3%. In the others the lowest resonance moved by up to 60%, or was found on only one grid.", "The pure crystal was relaxed in each method, at 0 K and with no thermal expansion. HSE06's was relaxed in r²SCAN with the hybrid's change in the forces and stress added, as found in a supercell of 64 atoms.", "Its harmonic force constants come from moving each atom by ±0.02 Å, in r²SCAN in a supercell of 216 atoms. HSE06's and PBEsol's are those, plus the method's own difference from r²SCAN in 64 atoms. Each supercell has one k-point, away from Γ, and a cutoff of 420 eV.", "Its third- and fourth-order constants were fitted to the forces in small, randomly shaken supercells, in r²SCAN and in PBEsol. HSE06 has no fit of its own. It takes r²SCAN's, with the third order multiplied by 1.06, the ratio of the two methods' cubic forces in one shaken supercell.", "The conductivity is the lattice's alone, with three-phonon, four-phonon and natural isotope scattering, and is a mean over directions unless one is named. Relaxation times were summed over a mesh of 29,791 wavevectors, except in the three lowest branches, which our own script summed over 6,000 distinct ones that crowd towards Γ. There the three- and four-phonon rates are interpolated, with the three-phonon ones near Γ calculated on meshes two and four times as fine. For longer waves than were calculated, both are taken to fall as the square of the frequency. What the full solution of the Boltzmann equation adds to the relaxation times' result was taken from a mesh of 9,261 wavevectors, and the tunnelling between branches was added."], "known_error": "This method missed our pass mark against measurements at 300 K. For 11 impurities that give few free carriers, r²SCAN's added thermal resistivity is typically off by a factor of 1.6, either way, where the mark was 1.5. The worst three are off by 2.5 to 3, and the conductivity itself typically by 22%. Of 21 pairs of their samples that differ clearly, 15 are in the right order. A twelfth impurity gave no result. It's much worse for dopants that give free carriers. For five in Si, 3C-SiC and GaN, the measured added resistivity is typically four times r²SCAN's, and can be far more, probably because the carriers' own scattering is left out. So these values aren't those of a crystal with that many free carriers. The change in the force constants is cut off beyond the nearest atoms, in every method alike. Against r²SCAN's own forces for a frozen sound wave, on ten dopants, that put the bonds' part of the scattering off by about 10% in the middle of the acoustic band, and by a typical factor of 1.5 (2.7 at worst) at the lowest frequencies tested, either way. Against published calculations of 12 defects, r²SCAN's added resistivity is within 40% for nine. For three shallow dopants it's about two to four times smaller than theirs, which we haven't explained."}, "results": {"r²SCAN": {"mean_conductivity_at_300_K_without_free_carriers_W_per_m_K": {"pure": 2250, "1e17 per cm³": 2230, "1e18 per cm³": 2070, "1e19 per cm³": 1390, "1e20 per cm³": 445, "1e21 per cm³": 108}, "defects_per_cm3_that_lower_it_by": {"a tenth": 1.3e+18, "half": 1.8e+19}, "with_1e20_defects_per_cm3": {"fall_at_300_K_percent": 80, "added_thermal_resistivity_at_300_K_m_K_per_kW": 1.8, "conductivity_at_300_K_with_part_of_the_scattering_W_per_m_K": {"the change of mass alone": 517, "the change of the bonds alone": 733}, "other_conductivities_W_per_m_K": {"at 200 K": {"pure": 4770, "with_defects": 583}, "at 400 K": {"pure": 1540, "with_defects": 418}, "at 600 K": {"pure": 964, "with_defects": 378}, "with boundaries that limit free paths to 20 nm, at 300 K": {"pure": 77.9, "with_defects": 61.0}, "with boundaries that limit free paths to 100 nm, at 300 K": {"pure": 314, "with_defects": 159}, "with boundaries that limit free paths to 1000 nm, at 300 K": {"pure": 1220, "with_defects": 286}}, "below_which_half_of_the_heat_is_carried_by_relaxation_times_at_300_K": {"frequency_THz": {"pure": 14}, "free_path_nm": {"pure": 500}}, "mean_scattering_rates_of_phonons_at_300_K_per_ns": {"4 THz": {"by_the_defects": 11, "by_their_mass_alone": 5.3, "by_their_bonds_alone": 0.31, "in_the_pure_crystal": 4.3}, "6 THz": {"by_the_defects": 1300, "by_their_mass_alone": 84, "by_their_bonds_alone": 1.7, "in_the_pure_crystal": 8.7}, "8 THz": {"by_the_defects": 93, "by_their_mass_alone": 930, "by_their_bonds_alone": 6.0, "in_the_pure_crystal": 13}, "12 THz": {"by_the_defects": 61, "by_their_mass_alone": 110, "by_their_bonds_alone": 75, "in_the_pure_crystal": 19}, "16 THz": {"by_the_defects": 120, "by_their_mass_alone": 61, "by_their_bonds_alone": 200, "in_the_pure_crystal": 21}, "24 THz": {"by_the_defects": 120, "by_their_mass_alone": 76, "by_their_bonds_alone": 120, "in_the_pure_crystal": 40}}}, "lowest_resonance": {"frequency_THz": 5.9}, "the_guest's_neighbours": [{"to": "4 C", "distance_Å": 1.91, "stretching_constant_eV_per_Å2": 26.2}], "C's_neighbours_in_the_pure_crystal": [{"to": "4 C", "distance_Å": 1.54, "stretching_constant_eV_per_Å2": 13.8}], "principal_stiffnesses_against_moving_that_atom_alone_eV_per_Å2": {"Cd": [42.5, 42.5, 42.5], "C in the pure crystal": [46.2, 46.2, 46.2]}}, "HSE06": {"mean_conductivity_at_300_K_without_free_carriers_W_per_m_K": {"pure": 2510, "1e17 per cm³": 2480, "1e18 per cm³": 2290, "1e19 per cm³": 1530, "1e20 per cm³": 490, "1e21 per cm³": 118}, "defects_per_cm3_that_lower_it_by": {"a tenth": 1.2e+18, "half": 1.7e+19}, "with_1e20_defects_per_cm3": {"fall_at_300_K_percent": 81, "added_thermal_resistivity_at_300_K_m_K_per_kW": 1.6, "conductivity_at_300_K_with_part_of_the_scattering_W_per_m_K": {"the change of mass alone": 552, "the change of the bonds alone": 848}, "other_conductivities_W_per_m_K": {"at 200 K": {"pure": 5440, "with_defects": 640}, "at 400 K": {"pure": 1700, "with_defects": 461}, "at 600 K": {"pure": 1060, "with_defects": 419}, "with boundaries that limit free paths to 20 nm, at 300 K": {"pure": 79.3, "with_defects": 62.9}, "with boundaries that limit free paths to 100 nm, at 300 K": {"pure": 323, "with_defects": 168}, "with boundaries that limit free paths to 1000 nm, at 300 K": {"pure": 1300, "with_defects": 307}}, "below_which_half_of_the_heat_is_carried_by_relaxation_times_at_300_K": {"frequency_THz": {"pure": 14}, "free_path_nm": {"pure": 580}}, "mean_scattering_rates_of_phonons_at_300_K_per_ns": {"4 THz": {"by_the_defects": 9.8, "by_their_mass_alone": 4.9, "by_their_bonds_alone": 0.28, "in_the_pure_crystal": 3.3}, "6 THz": {"by_the_defects": 1200, "by_their_mass_alone": 73, "by_their_bonds_alone": 1.5, "in_the_pure_crystal": 6.9}, "8 THz": {"by_the_defects": 97, "by_their_mass_alone": 920, "by_their_bonds_alone": 5.2, "in_the_pure_crystal": 11}, "12 THz": {"by_the_defects": 58, "by_their_mass_alone": 120, "by_their_bonds_alone": 63, "in_the_pure_crystal": 17}, "16 THz": {"by_the_defects": 110, "by_their_mass_alone": 63, "by_their_bonds_alone": 200, "in_the_pure_crystal": 19}, "24 THz": {"by_the_defects": 120, "by_their_mass_alone": 75, "by_their_bonds_alone": 110, "in_the_pure_crystal": 38}}}, "lowest_resonance": {"frequency_THz": 6.0}, "the_guest's_neighbours": [{"to": "4 C", "distance_Å": 1.9, "stretching_constant_eV_per_Å2": 28.5}], "C's_neighbours_in_the_pure_crystal": [{"to": "4 C", "distance_Å": 1.53, "stretching_constant_eV_per_Å2": 15.6}], "principal_stiffnesses_against_moving_that_atom_alone_eV_per_Å2": {"Cd": [43.7, 43.7, 43.7], "C in the pure crystal": [48.9, 48.9, 48.9]}}, "PBEsol": {"mean_conductivity_at_300_K_without_free_carriers_W_per_m_K": {"pure": 2220, "1e17 per cm³": 2200, "1e18 per cm³": 2040, "1e19 per cm³": 1390, "1e20 per cm³": 451, "1e21 per cm³": 108}, "defects_per_cm3_that_lower_it_by": {"a tenth": 1.3e+18, "half": 1.8e+19}, "with_1e20_defects_per_cm3": {"fall_at_300_K_percent": 80, "added_thermal_resistivity_at_300_K_m_K_per_kW": 1.8, "conductivity_at_300_K_with_part_of_the_scattering_W_per_m_K": {"the change of mass alone": 517, "the change of the bonds alone": 756}, "other_conductivities_W_per_m_K": {"at 200 K": {"pure": 4770, "with_defects": 591}, "at 400 K": {"pure": 1510, "with_defects": 423}, "at 600 K": {"pure": 934, "with_defects": 380}, "with boundaries that limit free paths to 20 nm, at 300 K": {"pure": 79.5, "with_defects": 62.6}, "with boundaries that limit free paths to 100 nm, at 300 K": {"pure": 319, "with_defects": 164}, "with boundaries that limit free paths to 1000 nm, at 300 K": {"pure": 1210, "with_defects": 293}}, "below_which_half_of_the_heat_is_carried_by_relaxation_times_at_300_K": {"frequency_THz": {"pure": 14}, "free_path_nm": {"pure": 490}}, "mean_scattering_rates_of_phonons_at_300_K_per_ns": {"4 THz": {"by_the_defects": 12, "by_their_mass_alone": 5.7, "by_their_bonds_alone": 0.32, "in_the_pure_crystal": 4.1}, "6 THz": {"by_the_defects": 1200, "by_their_mass_alone": 98, "by_their_bonds_alone": 1.7, "in_the_pure_crystal": 8.2}, "8 THz": {"by_the_defects": 87, "by_their_mass_alone": 870, "by_their_bonds_alone": 6.1, "in_the_pure_crystal": 13}, "12 THz": {"by_the_defects": 61, "by_their_mass_alone": 100, "by_their_bonds_alone": 81, "in_the_pure_crystal": 19}, "16 THz": {"by_the_defects": 130, "by_their_mass_alone": 60, "by_their_bonds_alone": 180, "in_the_pure_crystal": 22}, "24 THz": {"by_the_defects": 120, "by_their_mass_alone": 80, "by_their_bonds_alone": 110, "in_the_pure_crystal": 42}}}, "lowest_resonance": {"frequency_THz": 5.8}, "the_guest's_neighbours": [{"to": "4 C", "distance_Å": 1.9, "stretching_constant_eV_per_Å2": 26.9}], "C's_neighbours_in_the_pure_crystal": [{"to": "4 C", "distance_Å": 1.54, "stretching_constant_eV_per_Å2": 14.2}], "principal_stiffnesses_against_moving_that_atom_alone_eV_per_Å2": {"Cd": [41.5, 41.5, 41.5], "C in the pure crystal": [45.1, 45.1, 45.1]}}}, "agreement": "At 300 K, 1e20 of these defects per cm³ lower the mean conductivity by 80% in r²SCAN, 81% in HSE06 and 80% in PBEsol. So the methods agree closely on the added resistivity, whose largest value is 1.10 times the smallest. Beside that of the C that it replaces, the guest's mean stiffness is 8% lower in r²SCAN, 11% lower in HSE06 and 8% lower in PBEsol. In every method the change of mass alone scatters more than that of the bonds. The lowest resonance is at 5.9 THz in r²SCAN, 6.0 THz in HSE06 and 5.8 THz in PBEsol.", "structure": {"host": {"cell_in_Å": {"r²SCAN": {"a": 3.561}, "HSE06": {"a": 3.543}, "PBEsol": {"a": 3.555}}, "sites_in_r²SCAN": [["C", "8a", 0.125, 0.125, 0.125]], "origin_choice": 2, "starting_structure": "a measured one from the Crystallography Open Database"}, "the_guest's_place_in_r²SCAN_as_fractions_of_the_cell": [0.125, 0.125, 0.125], "nearby_atoms_in_r²SCAN_in_Å_from_the_guest_with_x_along_a_and_y_in_the_plane_of_a_and_b": [["Cd", 0.0, 0.0, 0.0], ["C", -1.11, 1.11, 1.11], ["C", 1.11, -1.11, 1.1], ["C", 1.11, 1.1, -1.11], ["C", -1.1, -1.11, -1.11], ["C", -0.03, 1.83, 1.83], ["C", -1.83, 0.03, 1.83], ["C", -1.83, 1.83, 0.03], ["C", -0.04, -1.83, -1.83], ["C", -1.83, -1.83, -0.04], ["C", 1.83, 1.83, -0.04], ["C", 1.83, 0.04, -1.83], ["C", 0.04, 1.83, -1.83], ["C", -1.83, -0.04, -1.83], ["C", 0.04, -1.83, 1.83], ["C", 1.83, -1.83, 0.04], ["C", 1.83, -0.04, 1.83]]}, "notes": {"on all the methods": ["These values are for this defect alone, spread at random, with no clusters or precipitates. The higher concentrations may be far more than the crystal can dissolve.", "A charged defect comes with free carriers or with other defects that balance its charge, and their own scattering is left out, as is any heat that carriers conduct. For a shallow dopant, the free carriers can scatter more than the dopant does.", "Spin–orbit coupling is left out.", "In r²SCAN, the added resistivity at 1e20 per cm³ changes by 1.2% without the finest mesh of wavevectors, by relaxation times.", "In the small supercell, one k-point leaves a force of up to 0.25 eV/Å in r²SCAN on the structure that was relaxed with several. So the defect feels its periodic images strongly there, and the other methods' differences from r²SCAN are less sure.", "The pure crystal's own force constants and scattering rates were calculated once beforehand, in 65 core-hours, which the runs below leave out.", "VASP prints its BRMIX warning once in a charged cell's first, rough run, since that starts from neutral atoms' density. That one is harmless."]}, "run_times": ["r²SCAN relaxation in VASP (64 atoms): 147 s on 32 vCPUs (AMD EPYC).", "r²SCAN relaxation in VASP, 2 runs (64 to 216 atoms): 35 to 471 s each on 16 vCPUs (Intel Xeon).", "r²SCAN force constants in VASP, 3 runs (64 to 216 atoms): 198 to 1,383 s each on 16 vCPUs (AMD EPYC, Intel Xeon).", "the change in the force constants, and the supercell's stability, 4 runs: 2 to 3 s each on 4 vCPUs (AMD EPYC, Intel Xeon).", "the T-matrix, and the Boltzmann equation in phono3py, 3 runs: 306 to 326 s each on 16 vCPUs (Intel Xeon).", "the scattering's phase shifts, for any resonances, 3 runs: 107 to 117 s each on 16 vCPUs (AMD EPYC).", "HSE06 relaxation in VASP (64 atoms): 210 s on 16 vCPUs (AMD EPYC).", "HSE06 force constants in VASP (64 atoms): 1,568 s on 16 vCPUs (AMD EPYC).", "PBEsol relaxation in VASP (64 atoms): 36 s on 16 vCPUs (AMD EPYC).", "PBEsol force constants in VASP (64 atoms): 102 s on 16 vCPUs (Intel Xeon)."]}